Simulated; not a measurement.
{"formula": "Fr2PdBr6", "space_group": "Fm-3m", "property": "band gap", "method": {"name": "HSE06, without phonons or spin–orbit coupling, but for the values that name the coupling", "program": "dft", "known_error": "In our tests on nine compounds of Pd, Pt or Ir without moments, none an oxide, fluoride or chloride, HSE06 missed the measured gap by 0.3 eV on average, either way."}, "notes": ["The change that spin–orbit coupling makes to the gap is from HSE06 made self-consistent with it.", "The remaining notes are on the crystal's structure and ground state.", "Rough estimates, from structures that learned potentials relaxed, put some other structures of this formula higher, and DFT didn't calculate them.", "Nearly all the compounds of Fr from which the hull is built are copies of like elements' compounds, so a missing competing phase is likelier than usual."], "structure": {"cell": {"a": 10.712}, "sites": [["Fr", "8c", 0.25, 0.25, 0.25], ["Pd", "4a", 0, 0, 0], ["Br", "24e", 0.2329, 0, 0]], "relaxed_in": "r²SCAN+rVV10", "starting_structure": "a guess, made by putting other elements into another crystal's structure, with its cell estimated from like compounds, by learned potentials and a fit to DFT's volumes"}, "values": {"band_gap_eV": 1.61, "gap_type": "indirect, but nearly direct", "valence_top_at": "Γ", "conduction_bottom_at": "X", "least_direct_gap_eV": 1.63, "least_direct_gap_at": "X", "band_gap_with_spin_orbit_eV": 1.46, "gap_type_with_spin_orbit": "indirect", "least_direct_gap_with_spin_orbit_eV": 1.62}, "ground_state": {"method": "r²SCAN+rVV10", "program": "dft", "energy_above_hull_meV_per_atom": 0, "band_gap_eV": 0.84, "band_gap_with_spin_orbit_eV": 0.76, "magnetic_order": "none"}, "run_times": {"this_property": ["HSE06 single point, 2 runs (9 atoms): 8 s (4×4×4 k-mesh) and 9 s (16 k-points) on 16 vCPUs.", "HSE06+SOC single point (9 atoms, 16 k-points): 81 s on 32 vCPUs (Intel Xeon).", "Together these used 48 vCPU-minutes."]}}